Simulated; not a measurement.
{"formula": "ZrO2", "space_group": "Pca2_1", "property": "point defect", "of": {"defect": "Be on Zr's site"}, "method": {"name": "HSE06 supercell at one k-point, with the atoms relaxed from where r²SCAN left them after a search in PBEsol, and corrected for its size, with r²SCAN's changes of energy in a larger supercell of 192 atoms", "program": "VASP 6.6.1, with our DFT code for the band gap and the permittivities, and pydefect 0.10.1 for the correction", "known_error": "This sort of defect wasn't checked systematically, but donors' levels deeper than 0.1 eV were 0.3 eV from measured ones on average, and anion vacancies' 0.5 eV; those tests had no larger supercell and no relaxation in the hybrid. This method failed a later check on impurities of many sorts, though it would have passed without the cases in Ge. It missed 11 of 52 measured levels, and we allowed at most a fifth. With each missed one put at a band edge, it was off by 17% of the gap on average, and a guess of mid-gap by 24%. That leaves out 54 more, which it hadn't settled or hadn't been run for. Of the 33 in hosts other than Ge it missed 2, and was off by 9%, against that guess's 24%."}, "notes": ["Charges from +4 to −2 were calculated, in a supercell of 96 atoms whose images lie 10.6 Å apart. There, at one mean-value k-point, away from Γ, VASP relaxed 78 defect structures with PBEsol, and then, with r²SCAN, the best at each charge that the defect held. A relaxation stops, often at its first step in the second functional, once it is predicted to gain under 4 meV more in the first or 8 meV in the second, and that gain is counted. One that runs out of steps may have up to 50 meV left. The size correction (after Kumagai and Oba) uses a static permittivity of 22 to 28 by axis.", "This Be has no valence electron left to give once the defect's charge is −2, so at 0 and +2 the further holes are on the host's atoms. Only the nearest neighbours are listed, so longer bonds may be left out.", "The remaining notes are on the crystal's structure and ground state.", "The gap in r²SCAN is typically 20 to 30% too narrow, by our tests."], "caution": "Some of these results are doubtful; see the notes after them.", "structure": {"cell": {"a": 5.287, "b": 5.073, "c": 5.098}, "sites": [["Zr", "4a", 0.0306, 0.2336, 0], ["O", "4a", 0.1342, 0.4323, 0.3582], ["O", "4a", 0.2294, 0.9637, 0.7512]], "relaxed_in": "r²SCAN", "starting_structure": "a calculated one from the Materials Project"}, "values": {"host_band_gap_eV": 5.51, "stable_charges": null, "transition_levels": [{"charges": "+3/+2", "above_valence_band_eV": null, "below_conduction_band_eV": null}, {"charges": "+2/+1", "above_valence_band_eV": null, "below_conduction_band_eV": null}, {"charges": "+1/0", "above_valence_band_eV": null, "below_conduction_band_eV": null}, {"charges": "0/-2", "above_valence_band_eV": 1.6, "below_conduction_band_eV": 3.9}]}, "ground_state": {"method": "r²SCAN", "program": "our DFT code", "energy_above_hull_meV_per_atom": 17, "magnetic_order": "none"}, "notes_on_the_results": {"notes": ["VASP then relaxed the perfect cell and seven of the defect's structures in HSE06, on the same lattice. The perfect cell's atoms moved by up to 0.02 Å, which gained 0.04 eV, and the defect's structures were given the same moves beforehand. The valence-band top is the perfect cell's highest level, moved by r²SCAN's step from its k-point to the true top. The gap of 5.51 eV is HSE06's by our DFT code on r²SCAN's structure, plus the 0.01 eV by which relaxing widened it at the cell's k-point.", "The study in r²SCAN has these doubts. At a charge of +1, but for the move of the valence-band top to HSE06's, holes are bound hardly more deeply than in the perfect crystal, if at all, and may lie on the host. So that charge isn't counted. Whether a charge more positive than 0 is stable isn't known, since that turns on an energy that this method can't give. The hybrid started only from its structures, so a level beside a charge of +1 isn't settled here either.", "With r²SCAN, VASP also relaxed the states that are stable or nearly so in a larger supercell, of 192 atoms whose images lie 14.4 Å apart, and corrected them likewise. That changed their energies by +0.11 eV at +3, +0.12 eV at +2, +0.02 eV at +1, +0.02 eV at 0, +0.03 eV at −1 and +0.02 eV at −2. HSE06 wasn't run in that cell, and its energies at those charges are given the same changes.", "As the Fermi level rises through the gap, the defect's charge seems to go from +3 to +2, then +1, then 0, then −2. (+3/+2) isn't settled, and came out 0.88 eV above the valence-band top and 4.63 eV below the conduction-band bottom. (+2/+1) isn't settled, and came out 1.00 eV above the valence-band top and 4.50 eV below the conduction-band bottom. (+1/0) isn't settled, and came out 1.15 eV above the valence-band top and 4.36 eV below the conduction-band bottom. (0/−2) lies 1.60 eV above the valence-band top and 3.90 eV below the conduction-band bottom. It takes more than one electron at once (negative U), and there the charge −1 lies 0.56 eV higher.", "Counting from the valence-band top, the study from r²SCAN's energies, in HSE06's gap of 5.50 eV on r²SCAN's structure, has (+3/+2) at 0.77 eV; (+2/+1) at 0.82 eV; (+1/0) at 1.10 eV; (0/−2) at 1.51 eV. Not all of that study's levels are settled.", "At a charge of −2, it has 3 O at 1.55 to 1.59 Å, where Zr had 7 O at 2.04 to 2.29 Å (of which 4 O are now 2.94 to 3.37 Å away), and lies 1.1 Å off the site. At a charge of 0, it has 4 O at 1.63 to 1.74 Å, where Zr had 7 O at 2.04 to 2.29 Å (of which 3 O are now 2.50 to 3.10 Å away), and lies 0.8 Å off the site, and one O atom has moved 1.3 Å towards the defect's site, and two O have formed a bond of 1.47 Å. At a charge of +1, with one unpaired electron and 87% of the atoms' spin on two O, it has 4 O at 1.60 to 1.76 Å, where Zr had 7 O at 2.04 to 2.29 Å (of which 3 O are now 2.50 to 3.13 Å away), and lies 1.0 Å off the site, and one O atom has moved 1.5 Å towards the defect's site, and two O have formed a bond of 1.33 Å. At a charge of +2, it has 4 O at 1.69 to 1.73 Å, where Zr had 7 O at 2.04 to 2.29 Å (of which 3 O are now 2.54 to 3.89 Å away), and lies 0.7 Å off the site, and 2 O atoms have moved 1.1 to 1.2 Å off their sites, and two O have formed a bond of 1.46 Å. At a charge of +3, with one unpaired electron and 95% of the atoms' spin on two O, it has 4 O at 1.65 to 1.78 Å, where Zr had 7 O at 2.04 to 2.29 Å (of which 3 O are now 2.48 to 3.93 Å away), and lies 0.9 Å off the site, and 2 O atoms have moved 1.2 to 1.5 Å off their sites, and two O have formed a bond of 1.31 Å.", "The defect's own relaxation in HSE06 gained 0.09 eV at +3, 0.05 eV at +2, 0.11 eV at +1, 0.04 eV at 0, 0.04 eV at −1 and 0.02 eV at −2.", "The following capture's numbers are only for information, and aren't settled, since its level isn't. At a charge of +1 the defect can capture an electron from the conduction-band bottom, which frees 4.36 eV. The atoms then move, by 2.6 amu^½ Å in mass-weighted distance, and give 1.40 eV to phonons, so the emission peaks at 2.96 eV. Of that relaxation, 0.32 eV is the correction for the cell's size, mostly for the ions' polarisation beyond it. The motion and its forces are only those within the cell. By the forces that set off that motion, the phonons' mean energy is 95 meV, and so the Huang–Rhys factor is 15. That makes the band 0.86 eV wide at half its height in the cold, and 0.88 eV at 300 K. The two states' parabolas cross 1.6 eV up, which is the classical barrier to capture without light. Any error in HSE06's gap passes into these energies.", "HSE06 often makes so wide a gap too narrow, by a few tenths of an eV or, in the widest, by over 2 eV, so levels may lie further from one edge or both than is given, and one just inside the true gap may be missed.", "This defect has no settled list of stable charges in HSE06 or DD-RSH-CAM, so the functionals aren't compared on those, or on whether it has donor or acceptor levels. The one level that can be compared is (0/−2): r²SCAN, HSE06 and DD-RSH-CAM put it 27%, 29% and 34% of the way up their gaps, and differ by 7% of the gap. Levels that aren't settled in HSE06 or DD-RSH-CAM are left out of this comparison, and the functionals may differ more on those. These results aren't independent: each hybrid starts from r²SCAN's structures and spins and tries no other charge, and r²SCAN takes HSE06's band edges.", "Across a series of dopants on Zr's site in this crystal, r²SCAN, HSE06 and DD-RSH-CAM agree on the trend of the levels that all three give as values. Among 12 dopants, 24 pairs of those levels have the same charges and lie at least 5% of the gap apart in some functional, and all three put 24 of these pairs in the same order. That leaves out any level that one of them doesn't settle, on which they may agree less. On whether a dopant can turn positive, negative, both or neither anywhere in the gap, they agree for 9 of the 10 whose stable charges all three give.", "The remaining notes are on the crystal's structure and ground state.", "The crystal lies 17 meV per atom above another structure of this formula, a measured one (COD 2300296) in space group P2_1/c."]}, "run_times": {"this_property": ["Our DFT code, r²SCAN single point (12 atoms, 72 k-points): 4 s on 4 vCPUs (AMD EPYC).", "Our DFT code, HSE06 single point with band energies (12 atoms, 36 k-points, bands at 8 k-points): 55 s on 16 vCPUs (Intel Xeon).", "Our DFT code, r²SCAN single point with band energies (12 atoms, 128 k-points, bands at 4 k-points): 6 s on 4 vCPUs (AMD EPYC).", "Our DFT code, r²SCAN DFPT Γ-point phonons, permittivity and Born charges with their ground state (12 atoms, 72 k-points, further k-points of its own for the field's response): 13 s on 16 vCPUs (AMD EPYC).", "pydefect, finite-size charge corrections, 84 runs: 2 to 9 s each on 4 vCPUs, summing to 3.4 min.", "Its runs, timed or not, include those on the perfect crystal, and the semilocal search for the defect's structures."]}}